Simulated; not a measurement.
{"formula": "Mn2CoB2", "space_group": "P4/mbm", "property": "magnetic moments under pressure", "method": {"name": "r²SCAN, from cells of slightly less and more volume with the shape and atoms relaxed, at 0 K", "program": "dft", "known_error": "In our tests of r²SCAN on three strongly magnetic metals, the net moment's fall with pressure was within 12% of the measured one in two of them, but three times too small in YFe₂, and in 29 crystals whose d ln m/d ln V was 1 or more, another meta-GGA found no magnetic order in half, and typically differed by a factor of two in the rest."}, "notes": ["r²SCAN can give V, Cr or Mn moments that are too large, or that the real metal lacks, and may then make it far too soft. In one test, on ten metals in which a third or more of the atoms were of those elements and had at least 1 μB, three bulk moduli were 24 to 43% below the measured ones, and the rest within 18%.", "The remaining notes are on the crystal's structure and ground state.", "r²SCAN puts the magnetic metals Cr, Fe and Co too low in energy beside many of their compounds, so one that has been made can seem unstable, most of all where that element is among its competing phases.", "r²SCAN can give a metal moments that are too large, or that the real one lacks, and can choose the wrong order."], "structure": {"cell": {"a": 5.497, "c": 3.005}, "sites": [["Mn", "4g", 0.1749, 0.6749, 0], ["Co", "2b", 0, 0, 0.5], ["B", "4h", 0.3848, 0.8848, 0.5]], "relaxed_in": "r²SCAN", "starting_structure": "a calculated one from the Alexandria database"}, "values": {"log_moment_slope_with_log_volume": 0.8, "hydrostatic_bulk_modulus_GPa": 221}, "ground_state": {"method": "r²SCAN", "program": "dft", "energy_above_hull_meV_per_atom": 9, "magnetic_order": "ferromagnetic"}, "notes_on_the_results": {"notes": ["With 2% less and more volume (steps of 0.02 in ln V), and the shape and atoms relaxed, in the same magnetic order, the pressure changes by +4.73 and −4.10 GPa, which is a bulk modulus of 221 GPa. Each 1% of volume changes a by 0.33% and c by 0.33%.", "The integral of the spin density's size, which is 1.64 μB per atom, changes by −1.49% when squeezed and by +1.71% when stretched, so d ln m/d ln V is 0.80. The net moment changes by −0.068 and +0.091 μB per formula unit."]}, "run_times": {"this_property": ["r²SCAN relaxation in a fixed cell, 5 runs (10 atoms, 980 k-points, spin-polarised): from 12 s (2 steps) to 29 s (3 steps) on 16 vCPUs, summing to 90 s."]}}